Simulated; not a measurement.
{"subject": "A step of wet etching: the Si–Ge bond of SiH₂(OH)–Ge(SiH₃)₃, attacked in water by OH⁻, with 3 further water molecules", "context": "The cluster is a free molecule that stands for one site of SiGe, with no lattice to hold it. The etchant is met in TMAH, KOH and ammonia baths. Clusters and etchants are crossed systematically, so this needn't be a workable etch, and one step's rate isn't a film's etch rate.", "cluster_smiles": "O[SiH2:1][Ge:2]([SiH3])([SiH3])[SiH3]", "etchant_smiles": "[OH-:3]", "numbered_atoms": "1 is the centre, 2 leaves it, and 3 or an atom like it attacks. Protons on N, O, S and halogens are free to move, so the names are of the starting forms.", "total_charge": -1, "method": {"search": "A learned potential (OrbMol-v2), with a correction for the solvent that we fitted to DFT, searched at random for the complexes, intermediates and saddles, with protons passing directly or by way of the other molecules. It kept only paths on which the named etchant breaks the named bond, though a water may bind the centre too, and which leave the cluster's other bonds whole. So an attack by another of the molecules, on another bond or on a capping group may be faster. Most of that search ran on a quicker network that we taught to copy the potential, which then refined the lowest. All structures are closed shells, so no path by way of radicals, or of the solid's own electrons and holes, was searched.", "structures_and_vibrations": "B3LYP-D4 in PySCF, in a C-PCM continuum of water with SMD's radii (but at least 2 Å for metals), then converged the lowest candidates, followed each saddle downhill to both its ends by relaxations in short steps, and gave the vibrations, by differences of its forces. Its basis is def2-SVP on H to F, and def2-TZVP on heavier atoms without the main groups' f functions, with diffuse functions on N, chalcogens and halogens. Every structure, vibration and energy here is from DFT or beyond. ", "energies": "Final energies are single points by PySCF, in the def2-TZVPD basis with density fitting, in SMD's continuum of water at 25 °C, with SMD18's radii for Br and I and at least 2 Å for each metal. Elements past Kr have def2's scalar-relativistic core potentials, and there is no other relativity, no spin–orbit coupling and no counterpoise correction. The second continuum is C-PCM, with 1.2 times the van der Waals radii (1.32 Å for H, and at least 2.4 Å for metals) and no surface tensions. The values in a vacuum are on the same structures. There most ions with two or more negative charges don't bind their last electrons, which only the basis holds in. CCSD(T) is a composite estimate of its basis limit in a vacuum, with ωB97M-V's solvation energy added: Hartree–Fock in quadruple zeta, MP2's correlation extrapolated from triple and quadruple zeta (both by PySCF), and Psi4's DLPNO-CCSD(T) less its local MP2 in triple zeta, with its normal cut-offs, but for a tight one on pairs and looser ones on triples. The bases are jun-cc-pV(n+d)Z for H, B to F and Al to Cl, cc-pwCVnZ for the d block, and aug-cc-pwCVnZ less its highest diffuse shell for the heavier p block, with core potentials from Cu on. The d block's outer cores and the heavier p block's d shells are correlated, and other cores are frozen. On 14 small reactions of ours, the local approximation was 0.014 eV (0.6% of their mean size) from canonical CCSD(T) on average, and at most 0.04 eV (3%), and bound every complex a little too weakly.", "charges_and_bond_orders": "Charges, Wiberg's bond orders (both in intrinsic atomic orbitals) and frontier levels are ωB97M-V's in SMD. Atoms are numbered by their lines in that point's own structure, and angles are in degrees.", "free_energies": "A free energy adds to each method's energy the zero-point and thermal terms of a rigid rotor and harmonic oscillator, with Grimme's free-rotor entropy for soft modes, at 1 mol/L. Each state is the lowest arrangement that was found for it, with no symmetry number or entropy of conformers, so values are for one bond. Changes of conformer and of hydrogen bonds, the moves of protons away from an intermediate's centre or within the reactants' and products' complexes, and a metal's uptake of water are all taken to be fast.", "barriers_and_rates": "The barrier is the largest rise in free energy along the path, from the separate reactants, their complex, or any intermediate that is reached before that rise's top. B3LYP-D4, with estimated thermal terms, judges which minima off the path are so reached. But where such a minimum seemed deep enough to raise the barrier, and its way in lay within about 30 kJ/mol of that top, ωB97M-V at 25 °C settles it for all methods. Every method's barrier is along the path that is lowest by ωB97M-V, which needn't be its own lowest. Rates are Eyring's, with no tunnelling or recrossing. The continuum is that of pure water at 25 °C at every temperature, which is a rough stand-in for a hot or concentrated bath, and its own entropy is counted in the energy. Bringing molecules together costs a gas's entropy here, so a barrier from the separate reactants probably grows too fast with temperature, by roughly 15 kJ/mol in 100 K, and these rates give no reliable activation energy."}, "known_errors": "These calculations missed their check against measurements, in every method. On 31 measured rates of molecules in water, ωB97M-V's barriers are 13 kJ/mol (17%) off on average, which is over a hundredfold in rate. It orders 49 of 53 clearly different pairs of molecules' rates rightly, but its differences are about as far off as the measured ones are large. Against 19 etch rates of Si, Ge and their compounds, each taken as one site's barrier, it's 27 kJ/mol (30%) off, and orders only 16 of 21 clear pairs rightly, so it doesn't predict selectivities. Its 22 activation energies are 30 kJ/mol (51%) too low on average. No molecule tested an oxidation, fluoride's attack on Si, or any bond of Si or Ge but Si–O, and nothing tested HfO₂, ZrO₂, a low-k film or any III–V compound but AlN. For bonds of Ge, ωB97M-V rightly makes SiGe slower than Si in TMAH, but with a barrier 40 kJ/mol (46%) too high. That of Ge in H₂O₂ is 57 (83%) too high, which wrongly makes it slower than Si there, though it really etches far faster. Water's own path also runs in such a bath, so a barrier above water's doesn't mean that this etchant slows the step. In our own tests, three new searches in place of the one, with an earlier and less thorough way of following them up, moved 102 barriers by 4 kJ/mol (6%) on average, 13 of them by over 10, and by at most 26. Converging and vibrating the structures again in a triple-zeta basis on every atom moved 21 smaller cases' barriers by 1.2 kJ/mol (1.4%) on average, and by at most 4. The forces leave out the grid's response. Adding it, on a finer grid, moved 34 structures' free energies by 0.3 kJ/mol on average (0.4% of a typical barrier), and by at most 3.", "separate_reactants": {"about": "The zero of every level is the cluster alone at 1 mol/L, and the etchant together with its waters at 1 mol/L, each in the continuum.", "cluster": {"centre": "Si2", "centre's_charge": 0.94, "centre's_neighbours": [{"atoms": "Si2–Ge3", "group": "Ge(Si)(Si)(Si), which leaves", "length_ang": 2.392, "bond_order": 0.93, "charge": -0.36}, {"atoms": "Si2–O1", "group": "OH", "length_ang": 1.667, "bond_order": 0.75, "charge": -0.91, "hydrogen_bonds_accepted": 0, "angle_from_the_leaving_atom": 112}, {"atoms": "Si2–H8", "group": "H", "length_ang": 1.482, "bond_order": 0.93, "charge": -0.15, "angle_from_the_leaving_atom": 111}, {"atoms": "Si2–H9", "group": "H", "length_ang": 1.488, "bond_order": 0.9, "charge": -0.17, "angle_from_the_leaving_atom": 110}], "highest_filled_eV": -9.314, "lowest_empty_eV": 0.685, "imaginary_modes_counted_as_real_per_cm": ["53i"]}, "etchant_with_its_waters": {"molecules": "OH⁻ + 3 H₂O", "highest_filled_eV": -9.85}}, "mechanism": "direct: no adduct of the new group was found to lie on the path", "lowest_path_found": [{"point": "the reactants' complex", "molecules": "GeSi₄H₁₁O⁻ + 4 H₂O", "free_energy_at_25_C_kJ_per_mol": {"ωB97M-V": -15.8, "PBE0-D3(BJ)": -17.4, "r²SCAN-D4": -19.8, "LC-ωPBE-D3(BJ)": -11.5, "ωB97M-V in C-PCM": -17.5}, "energy_without_thermal_terms_by_ωB97M-V_kJ_per_mol": -81.9, "centre": "Si2", "centre's_charge": 0.94, "centre's_neighbours": [{"atoms": "Si2–Ge3", "group": "Ge(Si)(Si)(Si), which leaves", "length_ang": 2.406, "bond_order": 0.89, "charge": -0.36}, {"atoms": "Si2–O1", "group": "O", "length_ang": 1.611, "bond_order": 0.91, "charge": -1.03, "hydrogen_bonds_accepted": 3, "angle_from_the_leaving_atom": 111}, {"atoms": "Si2–H12", "group": "H", "length_ang": 1.497, "bond_order": 0.88, "charge": -0.2, "angle_from_the_leaving_atom": 106}, {"atoms": "Si2–H13", "group": "H", "length_ang": 1.497, "bond_order": 0.88, "charge": -0.19, "angle_from_the_leaving_atom": 107}]}, {"point": "saddle 1", "what": "Between the two ends of its descents, Si2–O10 forms, Si2–Ge3 breaks and H24 moves from O10 to O8.", "unstable_mode_per_cm": "141i", "that_mode_mostly_changes": ["Si2–O10", "O8–H24"], "free_energy_at_25_C_kJ_per_mol": {"ωB97M-V": 45.6, "PBE0-D3(BJ)": 46.4, "r²SCAN-D4": 39.0, "LC-ωPBE-D3(BJ)": 54.1, "ωB97M-V in C-PCM": 38.1}, "energy_without_thermal_terms_by_ωB97M-V_kJ_per_mol": -24.3, "centre": "Si2", "centre's_charge": 1.02, "centre's_neighbours": [{"atoms": "Si2–Ge3", "group": "Ge(Si)(Si)(Si), which leaves", "length_ang": 2.462, "bond_order": 0.79, "charge": -0.36}, {"atoms": "Si2–O1", "group": "OH", "length_ang": 1.658, "bond_order": 0.76, "charge": -0.93, "hydrogen_bonds_accepted": 0, "angle_from_the_leaving_atom": 94}, {"atoms": "Si2–O10", "group": "OH₂", "length_ang": 2.173, "bond_order": 0.25, "charge": -0.78, "hydrogen_bonds_accepted": 0, "angle_from_the_leaving_atom": 179}, {"atoms": "Si2–H12", "group": "H", "length_ang": 1.484, "bond_order": 0.87, "charge": -0.19, "angle_from_the_leaving_atom": 98}, {"atoms": "Si2–H13", "group": "H", "length_ang": 1.486, "bond_order": 0.86, "charge": -0.2, "angle_from_the_leaving_atom": 97}], "other_changing_bonds": [{"atoms": "O8–H24", "length_ang": 1.436, "bond_order": 0.26}, {"atoms": "O10–H24", "length_ang": 1.065, "bond_order": 0.6}]}, {"point": "intermediate 1", "what": "an intermediate with the bond broken and a new group on the centre", "molecules": "GeSi₃H₉⁻ + SiH₄O₂ + 3 H₂O", "free_energy_at_25_C_kJ_per_mol": {"ωB97M-V": -62.3, "PBE0-D3(BJ)": -54.4, "r²SCAN-D4": -59.9, "LC-ωPBE-D3(BJ)": -35.1, "ωB97M-V in C-PCM": -69.8}, "energy_without_thermal_terms_by_ωB97M-V_kJ_per_mol": -137.1, "centre": "Si2", "centre's_charge": 1.37, "centre's_neighbours": [{"atoms": "Si2–Ge3", "group": "Ge(Si)(Si)(Si), which leaves", "length_ang": 4.069, "bond_order": 0, "charge": -0.62}, {"atoms": "Si2–O1", "group": "OH", "length_ang": 1.66, "bond_order": 0.73, "charge": -0.89, "hydrogen_bonds_accepted": 1, "angle_from_the_leaving_atom": 54}, {"atoms": "Si2–O7", "group": "OH", "length_ang": 1.638, "bond_order": 0.79, "charge": -0.94, "hydrogen_bonds_accepted": 0, "angle_from_the_leaving_atom": 104}, {"atoms": "Si2–H12", "group": "H", "length_ang": 1.477, "bond_order": 0.89, "charge": -0.19, "angle_from_the_leaving_atom": 149}, {"atoms": "Si2–H13", "group": "H", "length_ang": 1.481, "bond_order": 0.86, "charge": -0.22, "angle_from_the_leaving_atom": 63}], "imaginary_modes_counted_as_real_per_cm": ["19i"]}, {"point": "saddle 2", "what": "Between the two ends of its descents, H23 moves from O7 to Ge3.", "unstable_mode_per_cm": "1186i", "that_mode_mostly_changes": ["O7–H23", "Ge3–H23"], "free_energy_at_25_C_kJ_per_mol": {"ωB97M-V": -23.8, "PBE0-D3(BJ)": -21.4, "r²SCAN-D4": -37.0, "LC-ωPBE-D3(BJ)": -7.3, "ωB97M-V in C-PCM": -29.5}, "energy_without_thermal_terms_by_ωB97M-V_kJ_per_mol": -85.5, "centre": "Si2", "centre's_charge": 1.34, "centre's_neighbours": [{"atoms": "Si2–Ge3", "group": "GeH(Si)(Si)(Si), which leaves", "length_ang": 3.983, "bond_order": 0, "charge": -0.38}, {"atoms": "Si2–O1", "group": "OH", "length_ang": 1.659, "bond_order": 0.74, "charge": -0.96, "hydrogen_bonds_accepted": 0, "angle_from_the_leaving_atom": 106}, {"atoms": "Si2–O7", "group": "O", "length_ang": 1.618, "bond_order": 0.88, "charge": -1.02, "hydrogen_bonds_accepted": 2, "angle_from_the_leaving_atom": 47}, {"atoms": "Si2–H12", "group": "H", "length_ang": 1.494, "bond_order": 0.84, "charge": -0.25, "angle_from_the_leaving_atom": 69}, {"atoms": "Si2–H13", "group": "H", "length_ang": 1.487, "bond_order": 0.87, "charge": -0.21, "angle_from_the_leaving_atom": 149}], "other_changing_bonds": [{"atoms": "Ge3–H23", "length_ang": 1.745, "bond_order": 0.62}, {"atoms": "O7–H23", "length_ang": 1.36, "bond_order": 0.29}]}, {"point": "the products' complex", "molecules": "GeSi₃H₁₀ + SiH₃O₂⁻ + 3 H₂O", "free_energy_at_25_C_kJ_per_mol": {"ωB97M-V": -81.1, "PBE0-D3(BJ)": -61.2, "r²SCAN-D4": -76.7, "LC-ωPBE-D3(BJ)": -69.1, "ωB97M-V in C-PCM": -76.4}, "energy_without_thermal_terms_by_ωB97M-V_kJ_per_mol": -148.7, "centre": "Si2", "centre's_charge": 1.34, "centre's_neighbours": [{"atoms": "Si2–Ge3", "group": "GeH(Si)(Si)(Si), which leaves", "length_ang": 4.113, "bond_order": 0, "charge": -0.13}, {"atoms": "Si2–O1", "group": "O", "length_ang": 1.599, "bond_order": 0.95, "charge": -1.09, "hydrogen_bonds_accepted": 2}, {"atoms": "Si2–O7", "group": "OH", "length_ang": 1.667, "bond_order": 0.72, "charge": -0.95, "hydrogen_bonds_accepted": 0}, {"atoms": "Si2–H12", "group": "H", "length_ang": 1.496, "bond_order": 0.84, "charge": -0.24}, {"atoms": "Si2–H13", "group": "H", "length_ang": 1.497, "bond_order": 0.81, "charge": -0.27}]}], "barrier": {"at_25_C_kJ_per_mol": {"ωB97M-V": 61.4, "PBE0-D3(BJ)": 63.8, "r²SCAN-D4": 58.9, "LC-ωPBE-D3(BJ)": 65.5, "ωB97M-V in C-PCM": 55.6}, "range_over_the_methods_kJ_per_mol": 9.9, "that_range_as_percent_of_ωB97M-V's_barrier": 16, "by_ωB97M-V_it_runs": "from the reactants' complex to saddle 1", "its_parts_by_ωB97M-V_kJ_per_mol": {"energy_in_a_vacuum": 45.9, "the_continuum": 11.8, "zero_point_energy": -3.4, "thermal_enthalpy": -4.9, "minus_T_times_entropy": 12.0}, "the_same_rise_by_the_structures'_B3LYP-D4_kJ_per_mol": 72.6}, "rates": [{"celsius": 25, "barrier_by_ωB97M-V_kJ_per_mol": 61.4, "log10_of_the_rate_per_second_with_1_mol_per_L_of_etchant": {"ωB97M-V": 2.0, "PBE0-D3(BJ)": 1.6, "r²SCAN-D4": 2.5, "LC-ωPBE-D3(BJ)": 1.3, "ωB97M-V in C-PCM": 3.0}, "log10_of_the_dilute_rate_constant_from_the_separate_reactants_by_ωB97M-V_L_per_mol_s": 4.8}, {"celsius": 80, "barrier_by_ωB97M-V_kJ_per_mol": 63.1, "log10_of_the_rate_per_second_with_1_mol_per_L_of_etchant": {"ωB97M-V": 3.5, "PBE0-D3(BJ)": 3.2, "r²SCAN-D4": 3.9, "LC-ωPBE-D3(BJ)": 2.9, "ωB97M-V in C-PCM": 4.4}}], "net_reaction": {"about": "That bond's reaction with the neutral reagent, between separate molecules in the continuum with no explicit water, each at 1 mol/L but for water, which is pure. Against eight measured equilibria, ωB97M-V's net reactions are 28 kJ/mol (109%) too favourable for the four in which HF replaces a borate's OH, and 6 (47%) off on average for the rest.", "smiles": "O + O[SiH2][Ge]([SiH3])([SiH3])[SiH3] >> O[SiH2]O + [SiH3][GeH]([SiH3])[SiH3]", "free_energy_at_25_C_kJ_per_mol": {"ωB97M-V": -89.8, "PBE0-D3(BJ)": -71.8, "r²SCAN-D4": -85.0, "LC-ωPBE-D3(BJ)": -78.0, "CCSD(T)": -85.2, "ωB97M-V in C-PCM": -93.9}, "energy_without_thermal_terms_by_ωB97M-V_kJ_per_mol": -69.9}, "other_saddles_or_held_points": {"about": "These are the structures' own B3LYP-D4 energies, with no thermal terms, above the reactants' complex. None is on the paths above.", "list": [{"between": ["intermediate 1", "an intermediate with the bond broken and a new group on the centre"], "is_a_saddle": true, "energy_kJ_per_mol": 40.8, "changing_bonds_ang": ["O–H 1.16", "O–H 1.61", "O–H 1.27"]}, {"between": ["the products' complex", "an intermediate with the bond broken and a new group on the centre"], "is_a_saddle": true, "energy_kJ_per_mol": 43.6, "changing_bonds_ang": ["Ge–H 1.90", "O–H 1.20"]}, {"between": ["the reactants' complex", "an adduct"], "is_a_saddle": true, "energy_kJ_per_mol": 59.9, "changing_bonds_ang": ["Si–O 2.54"]}, {"between": ["the reactants' complex", "an intermediate with the bond broken and a new group on the centre"], "is_a_saddle": true, "energy_kJ_per_mol": 80.4, "changing_bonds_ang": ["Si–Ge 2.77", "Si–O 1.99"]}]}, "starts_in_the_search": 8435, "series": ["SiH₂(OH) bound to a larger piece of Si or SiGe, in which what changes is the group that leaves", "SiH₂(OH)–Ge(SiH₃)₃ with each etchant"], "structures_ang": {"the separate cluster": ["O 2.406 -1.253 -1.678", "Si 2.153 0.007 -0.616", "Ge -0.128 0.139 0.089", "Si -1.524 0.631 -1.789", "Si -0.368 1.852 1.740", "Si -0.785 -1.957 1.033", "H 2.176 -2.151 -1.392", "H 2.548 1.218 -1.373", "H 3.037 -0.130 0.574", "H -1.398 -0.433 -2.819", "H -2.948 0.719 -1.373", "H -1.128 1.928 -2.399", "H 0.483 1.553 2.922", "H -1.783 1.941 2.185", "H 0.037 3.171 1.186", "H -0.593 -3.051 0.045", "H 0.032 -2.262 2.237", "H -2.217 -1.924 1.429"], "the reactants' complex": ["O -1.542 -0.415 0.772", "Si -1.201 1.151 0.605", "Ge 0.959 1.476 -0.403", "Si 1.257 -0.073 -2.199", "Si 1.210 3.680 -1.291", "Si 2.741 1.116 1.148", "O -0.484 -3.866 -0.486", "O -3.431 -1.292 2.417", "O -2.172 -1.806 -1.379", "O 0.212 -2.185 1.650", "H -0.414 -1.465 1.331", "H -2.181 1.867 -0.272", "H -1.195 1.892 1.905", "H 0.167 0.064 -3.201", "H 2.551 0.157 -2.897", "H 1.251 -1.470 -1.693", "H 1.044 4.706 -0.226", "H 0.191 3.942 -2.343", "H 2.556 3.868 -1.899", "H 4.069 1.344 0.517", "H 2.716 -0.282 1.661", "H 2.622 2.032 2.314", "H -1.117 -3.232 -0.892", "H -2.963 -1.838 3.065", "H -2.713 -0.950 1.808", "H -3.117 -2.007 -1.314", "H -1.966 -1.249 -0.567", "H 1.098 -1.799 1.582", "H -0.146 -3.362 0.288"], "saddle 1": ["O 1.361 -0.636 0.167", "Si 0.384 0.113 -0.945", "Ge -1.646 -1.103 -0.266", "Si -1.463 -3.486 -0.327", "Si -3.560 -0.583 -1.604", "Si -2.289 -0.576 1.976", "O 0.940 3.017 1.706", "O 3.124 2.511 0.320", "O 3.913 0.103 0.837", "O 2.168 1.187 -1.567", "H 3.992 -0.029 1.793", "H 0.409 -0.290 -2.373", "H -0.136 1.479 -0.675", "H -1.109 -3.963 -1.694", "H -2.723 -4.181 0.064", "H -0.395 -3.964 0.595", "H -3.350 -0.974 -3.026", "H -3.849 0.879 -1.591", "H -4.794 -1.276 -1.137", "H -2.456 0.896 2.147", "H -1.249 -1.014 2.949", "H -3.572 -1.212 2.391", "H 0.233 2.696 1.125", "H 2.585 1.820 -0.818", "H 3.722 1.092 0.712", "H 2.299 -0.354 0.316", "H 1.784 2.868 1.176", "H 1.946 1.760 -2.317", "H 3.731 3.221 0.067"], "intermediate 1": ["O 1.017 -0.640 -2.099", "Si 2.338 0.310 -1.767", "Ge -1.291 0.500 0.061", "Si -3.311 0.193 1.340", "Si -0.138 1.764 1.762", "Si -2.051 2.446 -1.141", "O 3.316 -0.343 -0.627", "O 0.210 -2.589 0.808", "O 2.352 -1.162 1.728", "O 1.279 -3.365 -1.637", "H 0.229 -0.472 -1.516", "H 3.139 0.371 -3.006", "H 1.851 1.647 -1.355", "H -4.415 -0.394 0.519", "H -3.901 1.419 1.965", "H -3.116 -0.766 2.472", "H -0.933 2.787 2.514", "H 0.438 0.878 2.827", "H 1.038 2.509 1.215", "H -2.673 3.542 -0.331", "H -3.072 2.107 -2.181", "H -0.934 3.102 -1.891", "H 2.951 -0.589 0.270", "H -0.317 -1.820 0.504", "H 0.563 -2.972 -0.030", "H 1.989 -0.457 2.288", "H 1.565 -1.703 1.458", "H 0.679 -3.872 -2.205", "H 1.198 -2.433 -1.945"], "saddle 2": ["O -0.863 2.910 1.573", "Si 0.247 1.931 2.322", "Ge 1.134 -0.960 -0.271", "Si 2.649 -2.789 0.040", "Si -0.345 -1.782 -1.968", "Si 2.459 0.607 -1.507", "O -0.105 0.354 2.254", "O -3.255 0.314 -0.561", "O -1.384 2.245 -1.008", "O -2.501 -0.673 1.847", "H -0.608 1.831 -1.414", "H 1.580 2.166 1.689", "H 0.282 2.434 3.721", "H 3.768 -2.426 0.957", "H 1.973 -3.973 0.645", "H 3.278 -3.265 -1.227", "H -1.413 -2.658 -1.406", "H -1.033 -0.673 -2.687", "H 0.357 -2.588 -3.009", "H 3.054 0.059 -2.762", "H 1.634 1.784 -1.916", "H 3.591 1.145 -0.699", "H 0.430 -0.257 1.164", "H -2.047 1.515 -0.901", "H -4.118 0.739 -0.451", "H -1.041 2.707 0.617", "H -1.612 -0.251 2.052", "H -3.026 -0.044 0.337", "H -3.085 -0.402 2.571"], "the products' complex": ["O -1.808 1.913 1.300", "Si -0.666 2.705 0.509", "Ge 0.456 -0.946 -1.017", "Si 2.419 0.360 -1.409", "Si 1.091 -3.188 -0.481", "Si -0.957 -0.908 -2.943", "O 0.864 2.545 1.154", "O 1.450 0.223 2.541", "O -3.281 0.158 -0.014", "O -1.202 0.137 3.102", "H -2.754 -0.654 -0.006", "H -0.866 4.188 0.503", "H -0.600 2.276 -0.924", "H 2.083 1.719 -1.903", "H 3.241 -0.321 -2.444", "H 3.236 0.482 -0.175", "H 1.940 -3.209 0.740", "H 1.865 -3.787 -1.600", "H -0.107 -4.033 -0.233", "H -0.218 -1.440 -4.120", "H -1.393 0.479 -3.250", "H -2.164 -1.750 -2.731", "H -2.706 0.830 0.468", "H 1.110 1.683 1.568", "H -0.328 -0.383 0.181", "H 1.659 -0.541 1.983", "H -1.409 0.514 3.969", "H 0.501 0.096 2.806", "H -1.456 0.853 2.427"]}, "run_times": ["search by a learned potential (OrbMol-v2) plus a model of solvation (29 atoms): 1,049 s on 32 vCPUs (AMD EPYC).", "convergence of saddles, with the descents to their ends, by B3LYP-D4 in C-PCM water, in PySCF, 7 runs (29 atoms): 472 to 2,186 s each on 16 vCPUs (AMD EPYC).", "relaxation of the lowest candidates by B3LYP-D4 in C-PCM water, in PySCF, 3 runs (29 atoms): 526 to 564 s each on 16 vCPUs (AMD EPYC).", "vibrations by B3LYP-D4 in C-PCM water, in PySCF, 5 runs (29 atoms): 612 to 831 s each on 32 vCPUs (AMD EPYC, Intel Xeon).", "search by a learned potential (OrbMol-v2) plus a model of solvation, 3 runs (11 to 18 atoms): 23 to 298 s each on 16 vCPUs (AMD EPYC, Intel Xeon).", "relaxation of the lowest candidates by B3LYP-D4 in C-PCM water, in PySCF (18 atoms): 195 s on 8 vCPUs (AMD EPYC).", "vibrations by B3LYP-D4 in C-PCM water, in PySCF, 2 runs (14 to 18 atoms): 105 to 264 s each on 16 vCPUs (AMD EPYC).", "relaxation of the lowest candidates by B3LYP-D4 in C-PCM water, in PySCF, 4 runs (3 to 14 atoms): 17 to 108 s each on 4 vCPUs (AMD EPYC).", "vibrations by B3LYP-D4 in C-PCM water, in PySCF, 3 runs (3 to 11 atoms): 7 to 101 s each on 4 vCPUs (AMD EPYC).", "search by a learned potential (OrbMol-v2) plus a model of solvation, 2 runs (3 to 7 atoms): 10 to 135 s each on 4 vCPUs (AMD EPYC).", "def2-TZVPD single points in PySCF, in four functionals in SMD water, and in ωB97M-V also in C-PCM and a vacuum, 10 runs (3 to 29 atoms): 18 to 1,562 s each on 4 vCPUs (AMD EPYC, Intel Xeon)."]}